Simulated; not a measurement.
{"formula": "Ba3Fe3NbSi2O14", "space_group": "P321", "property": "infrared spectrum", "method": {"name": "r²SCAN+U (U = 2.5 eV on Fe), from the harmonic vibrations at Γ and the Born charges, with those charges from Berry phases, and with the electronic permittivity in HSE06", "program": "dft", "known_error": "In our tests of r²SCAN on 200 measured infrared and Raman lines of 41 crystals, half of the frequencies were within 1.6% and nine in ten within 7%, soft ones worst, but no intensity was compared with a measurement; none of those tests was on a magnet."}, "notes": ["In our tests HSE06's electronic permittivity was 5% below the measured one in MnO, and 7 to 25% below PBEsol+U's in four oxides.", "By symmetry, the optical modes are 10A1, seen in Raman spectra alone; 12A2, seen in infrared spectra alone; and 22E, seen in both Raman and infrared spectra.", "Only a few kinds of bond are examined in naming a mode's motion, so it may also stretch others.", "The magnetic order has less symmetry than the atoms, and the modes are averaged over its domains, so any splitting that it causes is left out.", "The lines are at their harmonic, transverse frequencies. Stability away from Γ wasn't calculated. Intensities are areas, averaged over directions and for a mole of the formula as it's written. A relative one has the largest as 100, and is null where symmetry forbids the line. Brackets give the direction of the field that is absorbed. Only the main shares of the kinetic energy are given.", "The remaining notes are on the crystal's structure and ground state.", "In our tests on oxides, the gap in r²SCAN with a U missed measured ones by 0.5 eV on average, and was about as often too wide as too narrow.", "r²SCAN+U can choose the wrong magnetic order, or give one to a crystal that really has none."], "caution": "The crystal's structure or ground state is in some doubt; see the notes after the results.", "values": {"infrared_active_lines": 34, "strongest_line_cm-1": 531, "its_intensity_km_per_mol": 3703, "total_intensity_km_per_mol": 22025, "highest_polar_longitudinal_frequency_cm-1": 1014, "lines": [{"frequency_cm-1": 71, "symmetry": "A2 (∥ c)", "relative_intensity": 4, "raman_active": false, "kinetic_energy": "O 60%, Ba 20%, Nb 18%"}, {"frequency_cm-1": 82, "symmetry": "A2 (∥ c)", "relative_intensity": 1, "raman_active": false, "kinetic_energy": "O 72%"}, {"frequency_cm-1": 82, "symmetry": "E (⊥ c)", "relative_intensity": 0, "raman_active": true, "kinetic_energy": "Ba 62%, O 22%"}, {"frequency_cm-1": 92, "symmetry": "E (⊥ c)", "relative_intensity": 0, "raman_active": true, "kinetic_energy": "Ba 95%"}, {"frequency_cm-1": 96, "symmetry": "A1", "relative_intensity": null, "raman_active": true, "kinetic_energy": "Ba 92%"}, {"frequency_cm-1": 97, "symmetry": "E (⊥ c)", "relative_intensity": 3, "raman_active": true, "kinetic_energy": "O 36%, Ba 32%, Fe 26%"}, {"frequency_cm-1": 122, "symmetry": "A2 (∥ c)", "relative_intensity": 0, "raman_active": false, "kinetic_energy": "Ba 79%"}, {"frequency_cm-1": 125, "symmetry": "E (⊥ c)", "relative_intensity": 7, "raman_active": true, "kinetic_energy": "Ba 36%, Fe 28%, O 28%"}, {"frequency_cm-1": 139, "symmetry": "A2 (∥ c)", "relative_intensity": 6, "raman_active": false, "kinetic_energy": "O 39%, Ba 27%, Fe 21%"}, {"frequency_cm-1": 141, "symmetry": "E (⊥ c)", "relative_intensity": 7, "raman_active": true, "kinetic_energy": "O 41%, Nb 29%, Ba 17%"}, {"frequency_cm-1": 176, "symmetry": "E (⊥ c)", "relative_intensity": 19, "raman_active": true, "kinetic_energy": "O 57%, Fe 24%"}, {"frequency_cm-1": 179, "symmetry": "A1", "relative_intensity": null, "raman_active": true, "kinetic_energy": "O 51%, Fe 30%"}, {"frequency_cm-1": 185, "symmetry": "E (⊥ c)", "relative_intensity": 2, "raman_active": true, "kinetic_energy": "O 71%"}, {"frequency_cm-1": 191, "symmetry": "A1", "relative_intensity": null, "raman_active": true, "kinetic_energy": "O 76%"}, {"frequency_cm-1": 215, "symmetry": "A1", "relative_intensity": null, "raman_active": true, "kinetic_energy": "O 89%"}, {"frequency_cm-1": 218, "symmetry": "A2 (∥ c)", "relative_intensity": 19, "raman_active": false, "kinetic_energy": "O 67%"}, {"frequency_cm-1": 222, "symmetry": "E (⊥ c)", "relative_intensity": 2, "raman_active": true, "kinetic_energy": "O 62%, Fe 34%"}, {"frequency_cm-1": 245, "symmetry": "E (⊥ c)", "relative_intensity": 0, "raman_active": true, "kinetic_energy": "O 49%, Fe 42%"}, {"frequency_cm-1": 249, "symmetry": "A2 (∥ c)", "relative_intensity": 12, "raman_active": false, "kinetic_energy": "Fe 60%, O 22%"}, {"frequency_cm-1": 284, "symmetry": "E (⊥ c)", "relative_intensity": 14, "raman_active": true, "kinetic_energy": "O 89%"}, {"frequency_cm-1": 288, "symmetry": "A2 (∥ c)", "relative_intensity": 16, "raman_active": false, "kinetic_energy": "Nb 34%, Fe 30%, O 30%"}, {"frequency_cm-1": 299, "symmetry": "E (⊥ c)", "relative_intensity": 0, "raman_active": true, "kinetic_energy": "O 67%, Nb 19%"}, {"frequency_cm-1": 316, "symmetry": "E (⊥ c)", "relative_intensity": 8, "raman_active": true, "kinetic_energy": "O 81%"}, {"frequency_cm-1": 325, "symmetry": "A1", "relative_intensity": null, "raman_active": true, "kinetic_energy": "O 53%, Fe 43%"}, {"frequency_cm-1": 403, "symmetry": "E (⊥ c)", "relative_intensity": 60, "raman_active": true, "kinetic_energy": "O 94%"}, {"frequency_cm-1": 416, "symmetry": "E (⊥ c)", "relative_intensity": 29, "raman_active": true, "kinetic_energy": "O 90%", "motion": "bends SiO₄ groups"}, {"frequency_cm-1": 445, "symmetry": "E (⊥ c)", "relative_intensity": 0, "raman_active": true, "kinetic_energy": "O 88%"}, {"frequency_cm-1": 472, "symmetry": "A2 (∥ c)", "relative_intensity": 28, "raman_active": false, "kinetic_energy": "O 85%", "motion": "stretches Nb–O"}, {"frequency_cm-1": 474, "symmetry": "E (⊥ c)", "relative_intensity": 21, "raman_active": true, "kinetic_energy": "O 77%"}, {"frequency_cm-1": 499, "symmetry": "A1", "relative_intensity": null, "raman_active": true, "kinetic_energy": "O 97%"}, {"frequency_cm-1": 521, "symmetry": "E (⊥ c)", "relative_intensity": 0, "raman_active": true, "kinetic_energy": "O 53%, Si 36%", "motion": "bends SiO₄ groups"}, {"frequency_cm-1": 531, "symmetry": "A2 (∥ c)", "relative_intensity": 100, "raman_active": false, "kinetic_energy": "O 68%, Fe 31%", "motion": "stretches Fe–O"}, {"frequency_cm-1": 561, "symmetry": "E (⊥ c)", "relative_intensity": 1, "raman_active": true, "kinetic_energy": "O 65%, Si 22%", "motion": "bends SiO₄ groups"}, {"frequency_cm-1": 565, "symmetry": "A2 (∥ c)", "relative_intensity": 10, "raman_active": false, "kinetic_energy": "O 75%, Si 18%", "motion": "bends SiO₄ groups"}, {"frequency_cm-1": 569, "symmetry": "A1", "relative_intensity": null, "raman_active": true, "kinetic_energy": "O 77%, Si 20%", "motion": "bends SiO₄ groups"}, {"frequency_cm-1": 614, "symmetry": "E (⊥ c)", "relative_intensity": 16, "raman_active": true, "kinetic_energy": "O 81%, Fe 17%", "motion": "stretches Fe–O"}, {"frequency_cm-1": 625, "symmetry": "E (⊥ c)", "relative_intensity": 58, "raman_active": true, "kinetic_energy": "O 93%", "motion": "stretches Fe–O and Nb–O"}, {"frequency_cm-1": 780, "symmetry": "A1", "relative_intensity": null, "raman_active": true, "kinetic_energy": "O 98%", "motion": "stretches Nb–O and Fe–O"}, {"frequency_cm-1": 843, "symmetry": "E (⊥ c)", "relative_intensity": 78, "raman_active": true, "kinetic_energy": "O 63%, Si 37%", "motion": "stretches Si–O antisymmetrically"}, {"frequency_cm-1": 876, "symmetry": "A2 (∥ c)", "relative_intensity": 1, "raman_active": false, "kinetic_energy": "O 98%", "motion": "stretches Si–O symmetrically"}, {"frequency_cm-1": 882, "symmetry": "A1", "relative_intensity": null, "raman_active": true, "kinetic_energy": "O 98%", "motion": "stretches Si–O symmetrically"}, {"frequency_cm-1": 905, "symmetry": "E (⊥ c)", "relative_intensity": 36, "raman_active": true, "kinetic_energy": "O 66%, Si 33%", "motion": "stretches Si–O antisymmetrically"}, {"frequency_cm-1": 975, "symmetry": "A2 (∥ c)", "relative_intensity": 33, "raman_active": false, "kinetic_energy": "O 55%, Si 45%", "motion": "stretches Si–O antisymmetrically"}, {"frequency_cm-1": 987, "symmetry": "A1", "relative_intensity": null, "raman_active": true, "kinetic_energy": "O 56%, Si 44%", "motion": "stretches Si–O antisymmetrically"}]}, "structure": {"cell": {"a": 8.577, "c": 5.249}, "sites": [["Ba", "3e", 0.4317, 0, 0], ["Fe", "3f", 0.7478, 0, 0.5], ["Nb", "1a", 0, 0, 0], ["Si", "2d", "1/3", "2/3", 0.5234], ["O", "2d", "1/3", "2/3", 0.2191], ["O", "6g", 0.1006, 0.2158, 0.224], ["O", "6g", 0.1769, 0.7016, 0.6476]], "relaxed_in": "r²SCAN+U (U = 2.5 eV on Fe)", "starting_structure": "a calculated one from the Materials Project"}, "ground_state": {"method": "r²SCAN+U", "program": "dft", "energy_above_hull_meV_per_atom": 3, "magnetic_order": "ferrimagnetic", "kind_of_order_is_decided_in_this_method": false}, "notes_on_the_results": {"notes": ["The Born charges, as means over directions and each element's atoms, are 2.77 for Ba, 3.20 for Fe, 6.80 for Nb, 3.48 for Si and −2.26 for O. A line's dipole needn't follow from the mean Born charges, since their principal values run from 5.70 to 8.99 for Nb and from −4.22 to −1.20 for O.", "The remaining notes are on the crystal's structure and ground state.", "The magnetic order is undecided, since most of the net moment is that of Fe spins, alone or in chains or layers, on which the other spins' couplings largely cancel, and no order was obtained that differs only in that these alternate.", "A non-collinear magnetic order, of which none was calculated, is likely to be lower."]}, "run_times": {"this_property": ["r²SCAN+U finite-difference Γ-point phonons with their ground state (23 atoms, 36 k-points, spin-polarised): 32 min on 16 vCPUs (AMD EPYC).", "r²SCAN+U single point with Berry-phase polarisation, 70 runs (23 atoms, 45 k-points, spin-polarised): 69 s to 2.0 min each on 16 vCPUs (AMD EPYC), summing to 1.8 h.", "HSE06 single point (23 atoms, 9 k-points, spin-polarised): 29 s on 16 vCPUs (AMD EPYC).", "HSE06 DFPT permittivity and Born charges with their ground state (23 atoms, 9 k-points, spin-polarised): 6.1 min on 32 vCPUs (AMD EPYC).", "Together these used 40 vCPU-hours."]}}